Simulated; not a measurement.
{"material": "amorphous Sn₃₈In₃₂Si₃₀ oxide", "nominal_atomic_percent": {"In": 11.27, "O": 64.79, "Si": 10.56, "Sn": 13.38}, "how_its_cells_were_made": "The learned potential PET-MAD-S 1.6 cooled 6 melts of about 100 atoms (starting temperature 3400 to 4100 K) at 76 to 91 K/ps, with its pressure corrected to DFT's, to 45% of their starting temperature, and then to 300 K in a few ps. VASP, in r²SCAN+rVV10 without spin, then relaxed each glass's atoms and volume at 0 K. Springs kept the hot anions from pairing. So fast a quench leaves more disorder than a real glass has, and the composition may really crystallise or unmix.", "cell": "Number 6 of 6. One cell's values scatter about the glass's.", "atoms_in_the_cell": {"In": 12, "O": 64, "Si": 10, "Sn": 13}, "structure": {"method": "A learned potential's quench, last relaxed in r²SCAN+rVV10 by our DFT code.", "cubic_cell_side_angstrom": 10.873, "positions_angstrom": {"In": [[1.6, 2.27, 1.58], [6.91, 5.89, 0.47], [5.16, 7.63, 2.44], [3.8, 7.51, 9.83], [6.46, 2.24, 0.72], [10.25, 4.07, 0.6], [9.68, 8.86, 8.42], [4.28, 7.86, 5.89], [8.78, 1.71, 5.29], [7.39, 9.71, 4.28], [9.18, 6.94, 2.43], [4.25, 0.15, 2.46]], "O": [[7.1, 0.61, 5.61], [5.1, 4.09, 4.37], [3.7, 9.7, 6.75], [8.96, 3.49, 9.76], [2.81, 0.85, 8.23], [10.58, 10.52, 9.57], [6.89, 6.3, 2.61], [10.34, 8.58, 6.33], [4.99, 7.46, 7.95], [5.71, 4.18, 0.87], [0.93, 5.48, 0.09], [8.2, 10.25, 8.21], [5.79, 1.61, 2.65], [0.61, 3.77, 7.76], [0.02, 5.83, 5.89], [2.32, 8.08, 0.54], [5.19, 2.13, 6.58], [8.83, 5.39, 1.07], [7.62, 1.21, 9.89], [7.22, 6.29, 5.75], [8.65, 10.53, 1.17], [4.91, 0.79, 0.43], [3.31, 3.85, 7.35], [8.44, 2.29, 1.49], [0.08, 7.99, 9.92], [5.99, 9.09, 5.66], [5.88, 4.52, 7.32], [3.83, 5.5, 9.93], [3.14, 3.74, 2.46], [10.64, 0.97, 2.29], [8.89, 4.38, 7.31], [1.85, 4.23, 4.89], [0.21, 3.63, 2.48], [0.7, 9.47, 2.07], [6.52, 9.43, 2.31], [5.61, 10.83, 8.46], [4.56, 0.5, 4.65], [1.22, 10.14, 6.89], [6.78, 9.64, 10.45], [9.65, 1.86, 7.49], [1.66, 6.46, 8.48], [7.44, 3.2, 4.57], [8.39, 7.39, 7.58], [8.55, 0.52, 3.59], [3.23, 6.32, 2.38], [7.42, 5.56, 9.3], [1.73, 8.49, 4.66], [3.68, 9.05, 2.79], [10.03, 5.84, 9.12], [0.38, 6.61, 2.96], [2.76, 2.96, 10.86], [5.4, 7.34, 0.39], [2.26, 0.35, 0.27], [8.27, 7.96, 0.86], [4.95, 2.69, 9.14], [2.17, 0.74, 2.98], [0.07, 2.21, 10.8], [9.03, 5.48, 4.09], [8.8, 8.19, 4.15], [10.26, 3.13, 5.38], [2.99, 6.28, 5.81], [4.98, 6.65, 4.3], [0.16, 10.53, 4.54], [2.57, 9.22, 9.07]], "Si": [[0.77, 10.8, 3.05], [7.52, 9.36, 0.98], [7.03, 10.68, 9.22], [10.17, 3.36, 7.0], [9.01, 0.93, 2.1], [0.7, 9.35, 5.56], [2.56, 10.21, 7.77], [4.8, 3.37, 7.66], [0.57, 6.39, 9.69], [8.83, 4.82, 8.88]], "Sn": [[1.94, 7.9, 2.59], [0.09, 4.77, 4.09], [3.61, 1.41, 9.94], [1.86, 5.12, 6.96], [9.63, 1.48, 9.52], [3.68, 4.58, 0.73], [6.87, 5.12, 4.21], [5.35, 10.87, 6.5], [3.44, 5.14, 4.06], [5.69, 2.17, 4.55], [1.23, 9.6, 10.66], [6.56, 6.34, 7.65], [9.2, 6.95, 5.74]]}}, "density": {"method": "The volume that VASP's r²SCAN+rVV10 gave after the learned potential's quench.", "known_error": "It was 4% from the measured density (root mean square) in 45 oxide glasses and dense films.", "g_per_cm3": 5.46}, "thermal_conductivity": {"method": "Calculated by the harmonic theory of Allen and Feldman, in r²SCAN+rVV10 without spin, by our plane-wave PAW DFT code. That relaxed the cell's atoms again at its volume, to 0.003 eV/Å, and found its force constants by perturbation theory, at 500 eV and Γ. They were interpolated to 4×4×4 wavevectors, with the long-ranged forces of the Born charges. A mode's diffusivity sums its couplings to the others by the heat flux, and we gave that sum's delta function a Gaussian's standard deviation of 1.2 meV, which is four spacings of the lower half of the modes. The modes have Bose–Einstein statistics, and the structure is frozen at every temperature. Anharmonicity, the long free paths of sound waves, any electrons' heat and a film's interfaces are left out.", "known_error": "It usually reads low, and it failed its check on films. For about 55 bulk oxide glasses at room temperature, it gave a median 0.8 of the measured value, and 0.65 to 1.1 for eight in ten. About a quarter of those were measured as diffusivities, which we multiplied by our own heat capacities. For 19 oxide and nitride films the median was 0.8 too, but that range was 0.5 to 1.6, and it predicted the changes between one laboratory's films no better than assuming none. In–Zn and In–Ga–Zn oxides read 0.45 to 0.75, and no oxide of Hf or Zr could be checked. Other temperatures are nearly unchecked, and the cold values can be much lower still, as Si₃N₄'s was at 100 K.", "at_300_k_w_per_m_k": 0.674, "along_x_y_and_z_at_300_k_w_per_m_k": [0.691, 0.682, 0.65], "by_temperature_w_per_m_k": {"100 K": 0.386, "150 K": 0.505, "200 K": 0.583, "250 K": 0.636, "300 K": 0.674, "400 K": 0.721, "500 K": 0.748, "600 K": 0.764}}, "dielectric_response": {"method": "Perturbation theory in r²SCAN+rVV10 by our DFT code, on a shifted 2×2×2 mesh, with the ions' part from the harmonic modes at Γ. One soft mode can dominate that part in a cell.", "known_error": "These weren't themselves checked against measurements. In 356 oxide cells both constants were a median 2% above those of a method in VASP, whose static constant erred by about 25% against measured oxides. That one was 1.6 to 1.8 times too high for five of nine films with much La or Zr, and only 0.4 to 0.6 of the four highest measured constants, those of Nb₂O₅, SrTa₂O₆, LaLuO₃ and a bismuth borate.", "electronic_dielectric_constant": 3.66, "static_dielectric_constant": 11.6, "mean_born_charges_e": {"In": 3.28, "O": -1.95, "Si": 3.35, "Sn": 3.99}}, "run_times": ["r²SCAN+rVV10 relaxation, perturbation theory with a field and Allen–Feldman sums in our DFT code (99 atoms): 586 s on 16 vCPUs (AMD EPYC)."]}